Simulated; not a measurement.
{"formula": "MgHf4Co5", "space_group": "P4/mmm", "property": "orbital make-up of the electronic states", "method": {"name": "r²SCAN, with Löwdin's projections of the states", "program": "our DFT code", "known_error": "In our tests on 61 crystals, our DFT code and VASP agreed within 0.05 eV on a centre and 1 point on a share nine times in ten, but another choice of orbitals often changes a share by 10 to 60% of itself, and typically moves a centre by 0.1 eV, or by 0.3 for an early metal's d and 0.7 for a metal's p."}, "notes": ["Our DFT code projects the states on free atoms' orbitals, made orthogonal by Löwdin's method, and our own script averages over energy, so counts and shares are approximate.", "A shell's centre is the mean energy of the middle 80% of its filled states, over all its element's atoms, and its marks are the means around their 10% and 90% points. Its count includes its share of the bonds, so a formally empty shell has one too.", "Energies are from the Fermi level, and states are counted down to −12 eV, or −17 for Hf 5d. A shell may have gaps between its marks, so its centre is a mean and needn't be a level. Weight in a distant band can pull a mark far out, and the centre too.", "Densities of states are of both spins, and are converged to about 5%, except beside narrow peaks and in dips. Those at the Fermi level are averaged over about 0.1 eV, so beside a steep edge they take in its tail.", "The rest of the states lies in shells that aren't named, such as most elements' outer s, or in no orbital, as between the atoms. Most metals' empty p shells aren't projected on, so their neighbours' counts and shares take in part of that weight.", "These states are calculated without spin–orbit coupling, which would split Hf 5d.", "The remaining notes are on the crystal's structure and ground state.", "r²SCAN puts the magnetic metals Cr, Fe and Co too low in energy beside many of their compounds, so one that has been made can seem unstable, most of all where that element is among its competing phases.", "r²SCAN can give a metal moments that are too large, or that the real one lacks, and can choose the wrong order."], "caution": "The crystal's structure or ground state is in some doubt; see the notes after the results.", "values": {"filled_shells": {"Hf 5d": {"electrons_per_atom": 3.2, "centre_eV": -2.63, "lower_mark_eV": -4.5, "upper_mark_eV": -0.9}, "Co 3d": {"electrons_per_atom": 7.8, "centre_eV": -2.32, "lower_mark_eV": -3.7, "upper_mark_eV": -1.2}}, "states_at_the_fermi_level_per_eV_per_atom": 0.3, "mean_states_per_eV_per_atom_in_ranges_from_the_fermi_level": {"−1.5 to 0 eV": 0.81, "−0.3 to 0 eV": 0.31, "0 to 0.3 eV": 0.46, "0 to 1.5 eV": 0.76}, "shares_at_the_fermi_level_percent": {"Hf 5d": 46, "Co 3d": 26, "the rest": 28}, "states_at_the_fermi_level_per_eV_per_atom_of_its_element": {"Hf 5d": 0.35, "Co 3d": 0.16}}, "structure": {"cell": {"a": 3.164, "c": 15.585}, "sites": [["Mg", "1a", 0, 0, 0], ["Hf", "2g", 0, 0, 0.1938], ["Hf", "2g", 0, 0, 0.3979], ["Co", "1d", 0.5, 0.5, 0.5], ["Co", "2h", 0.5, 0.5, 0.1037], ["Co", "2h", 0.5, 0.5, 0.298]], "relaxed_in": "r²SCAN", "starting_structure": "a calculated one from the Alexandria database"}, "ground_state": {"method": "r²SCAN", "program": "our DFT code", "energy_above_hull_meV_per_atom": 28, "magnetic_order": "antiferromagnetic", "kind_of_order_is_decided_in_this_method": false}, "notes_on_the_results": {"notes": ["Within 1.5 eV of the Fermi level the density of states, per eV and atom and averaged over about 0.1 eV, is highest (1.71) at −1.10 eV. Within 1.5 eV of the Fermi level it is lowest (0.28) at −0.05 eV.", "The remaining notes are on the crystal's structure and ground state.", "The magnetic order is undecided, since the lowest states are too close to rank with confidence."]}, "run_times": {"this_property": ["Our DFT code, r²SCAN single point with density of states (20 atoms, 363 k-points, 1,323-point k-mesh for the density of states, spin-polarised): 1.9 min on 16 vCPUs (AMD EPYC)."]}}